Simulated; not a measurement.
{"formula": "Ga7AlAs8", "space_group": "F-43m", "property": "a dopant's or impurity's charge states, levels and formation energy", "of": {"defect": "Er on Al's site"}, "series": ["Guests on Al's site in Ga7AlAs8 (F-43m)", "Er on Al's site in different crystals"], "results": {"r²SCAN": {"method": {"name": "r²SCAN supercell at one k-point, searched from several starting structures in PBEsol, corrected for its size, and set against HSE06's band edges, with the energies of the states that are stable or nearly so from a larger supercell of 128 atoms at four k-points, with the 4f electrons of Er held in the core, as many as Er³⁺ has", "program": "VASP 6.6.1 for the supercells and the alignment of the band edges, and our DFT code for the host's permittivities, gap in HSE06 and competing phases, with our own scripts for the search, the relaxations and the size correction", "known_error": "As it's run here, against 16 measured levels of s and p elements on a site (12 in Si or Ge), this method was 0.09 eV off on average, or 7% of the gap (34% at worst), where guessing mid-gap is 31% off. That passed our mark. It gave no value for 2 more. The tests of the method as it's run here weren't blind: the calculation, and our rules for which values count, were refined after results on those cases had been seen, though nothing was fitted to them. Any level at which the 4f shell of Er gains or loses an electron is missing, and so is any charge that needs one. Formation energies were checked only for 8 interstitial 3d metals in Si, and were 0.43 eV (16%) from measured ones on average, and mostly too low.", "formation_energies": "They are VASP's, all raised by 0.04 eV, which is our DFT code's difference from it on single points at a charge of 0, each with its own elements. That is because VASP's PAW files here are lighter."}, "values": {"host_band_gap_in_HSE06_eV": 1.48, "stable_charges": [0], "transition_levels": [], "formation_energy_with_fermi_level_at_valence_band_top_eV": {"0": 2.24}, "formation_energy_with_fermi_level_in_mid_gap_eV": 2.24, "growth_for_these_energies": {"favours_the_defect": "most", "chemical_potentials_from_elements_at_0_K_eV": {"Er": -2.62, "Al": -0.34}, "in_equilibrium_with": ["solid AlAs from the Materials Project", "solid ErAs from the Materials Project"]}}, "bader_charges": {"method": "Bader's partition of r²SCAN's density in our DFT code, on VASP's structures and spins, in units of e. They are usually much smaller than formal charges.", "by_the_cell's_charge": {"0": {"guest": 1.7, "atom_that_it_replaces": 2.1, "nearest_neighbours": [{"element": "As", "count": 4, "mean_charge": -1.02, "in_the_perfect_crystal": -1.11}]}}}, "second_code": {"method": "Our DFT code repeated the stable states in r²SCAN as single points on VASP's structures and spins, with its own PAW files and its own energies of the elements. It then searched each for a lower electronic state, with the spin free and the atoms held. The structures, the band edges, any change in a larger supercell and any hydrogen-like estimate are taken from the first calculation, so those aren't checked.", "formation_energy_from_the_elements_in_mid_gap": {"VASP_eV": -0.08, "dft_eV": -0.04}, "search_by_charge": {"0": "It found no state more than 0.05 eV lower."}}}, "HSE06": {"method": {"name": "HSE06 supercell at one k-point, with the atoms relaxed from where r²SCAN left them after a search in PBEsol, and corrected for its size, with r²SCAN's changes of energy in a larger supercell of 128 atoms at four k-points, with the 4f electrons of Er held in the core, as many as Er³⁺ has", "program": "Our DFT code, after the semilocal runs in VASP 6.6.1, with our own scripts for the search, the relaxations and the size correction", "known_error": "As it's run here, against 18 measured levels of s and p elements on a site (13 in Si or Ge), this method was 0.08 eV off on average, or 9% of the gap (36% at worst), and mostly too high, where guessing mid-gap is 32% off. That passed our mark. The tests of the method as it's run here weren't blind: the calculation, and our rules for which values count, were refined after results on those cases had been seen, though nothing was fitted to them. Any level at which the 4f shell of Er gains or loses an electron is missing, and so is any charge that needs one."}, "values": {"host_band_gap_eV": 1.48, "stable_charges": [0], "transition_levels": []}}, "DD-RSH-CAM": {"method": {"name": "DD-RSH-CAM supercell at one k-point, with the atoms relaxed from where r²SCAN left them after a search in PBEsol, and corrected for its size, with r²SCAN's changes of energy in a larger supercell of 128 atoms at four k-points, with the 4f electrons of Er held in the core, as many as Er³⁺ has", "program": "Our DFT code, after the semilocal runs in VASP 6.6.1, with our own scripts for the search, the relaxations and the size correction", "known_error": "As it's run here, against 16 measured levels of s and p elements on a site (13 in Si or Ge), this method was 0.10 eV off on average, or 10% of the gap (42% at worst), and mostly too high, where guessing mid-gap is 31% off. That passed our mark. It gave no value for 2 more. The tests of the method as it's run here weren't blind: the calculation, and our rules for which values count, were refined after results on those cases had been seen, though nothing was fitted to them. Any level at which the 4f shell of Er gains or loses an electron is missing, and so is any charge that needs one."}, "values": {"host_band_gap_eV": 1.71, "stable_charges": [0], "transition_levels": []}}}, "agreement": "The functionals r²SCAN, HSE06 and DD-RSH-CAM agree that this defect stays neutral, with no donor or acceptor level. These results aren't independent: the hybrids start from r²SCAN's structures and spins, or from each other's, and try no other charge, and r²SCAN takes HSE06's band edges.", "formation_energy_from_the_elements_in_mid_gap": {"about": "The guest comes from its element at 0 K, and any atom that it replaces returns to its own, so no compound limits their chemical potentials. The Fermi level is in the middle of HSE06's gap, and each method has its own lowest charge there. The elements have r²SCAN's structures and magnetic orders in each method, but for weak moments and moves worth under 0.05 eV, and any change that r²SCAN found in a larger supercell is added in each. Unless it's noted otherwise, the r²SCAN and rev-vdW-DF2 values are VASP's, shifted by our DFT code's difference from it on single points in r²SCAN. The HSE06 value comes from the same code and supercells as its levels, with no dispersion forces. The rev-vdW-DF2 value comes from single points in VASP on r²SCAN's structures and spins, at each charge within 0.5 eV of the lowest in r²SCAN. HSE06's and rev-vdW-DF2's formation energies haven't been checked against measurements. The 4f electrons of Er are held in the core, in the metal too, which may move all these values alike by some tenths of an eV.", "r²SCAN": {"program": "VASP, shifted towards our DFT code", "charge": 0, "energy_eV": -0.04}, "HSE06": {"program": "our DFT code", "charge": 0, "energy_eV": 0.07, "by_charge_with_fermi_level_at_valence_band_top_eV": {"0": 0.07}}, "rev-vdW-DF2": {"program": "VASP, shifted towards our DFT code", "charge": 0, "energy_eV": 0.34}, "agreement": {"on_the_sign": "too near zero to tell", "spread_eV": 0.38, "spread_as_percent_of_the_mean_size": 253}}, "explaining_quantities": {"about": "These are for the first supercell, and the charges that came out stable, except those whose energy is only an estimate. Each functional relaxes from the last one's structure, and stops once it's predicted to gain under 8 meV more (16 in r²SCAN, after its first step), so distances may be a few hundredths of an Å off its own minimum, or still the last one's. One k-point can split bonds that should be equal, by as much as 6% for a soft centre in a narrow gap, and so a splitting of that size doesn't show a real distortion. A guest's move off its site may be false too. Orbitals are Kohn–Sham ones at the supercell's one k-point, which misses the band edges, and count from that functional's own valence-band top with no correction for the cell's charge, so they aren't transition levels. The nearest atoms needn't all be bonded.", "host_band_edges_on_r²SCAN's_structure_with_the_mean_potentials_aligned": {"r²SCAN": {"valence_band_top_eV": 0.0, "conduction_band_bottom_eV": 1.06}, "HSE06": {"valence_band_top_eV": -0.17, "conduction_band_bottom_eV": 1.31}}, "host_static_permittivity_in_r²SCAN_principal_values": [13.1, 13.1, 13.1], "r²SCAN": {"moments_and_shares": "within VASP's atomic spheres", "nearest_atoms_of_the_replaced_atom_Å": {"As": [2.45, 2.45, 2.45, 2.45]}, "by_charge": {"0": {"no_atom_moved_in_this_functional": true, "nearest_atoms_Å": {"As": [2.67, 2.67, 2.67, 2.69]}, "guest_off_its_site_Å": 0.11, "largest_move_of_a_host_atom_Å": 0.25, "the_cell's_moment_μB": 0, "highest_filled_orbital": {"eV": -0.23, "percent_on_the_guest": 5}, "lowest_empty_orbital": {"eV": 1.55, "percent_on_the_guest": 1}}}}, "HSE06": {"moments_and_shares": "Hirshfeld's and Voronoi's, in our DFT code", "nearest_atoms_of_the_replaced_atom_Å": {"As": [2.45, 2.45, 2.45, 2.45]}, "by_charge": {"0": {"nearest_atoms_Å": {"As": [2.69, 2.69, 2.69, 2.73]}, "guest_off_its_site_Å": 0.11, "largest_move_of_a_host_atom_Å": 0.28, "the_cell's_moment_μB": 0, "highest_filled_orbital": {"eV": -0.26, "percent_on_the_guest": 2}, "lowest_empty_orbital": {"eV": 1.96, "percent_on_the_guest": 1}}}}, "DD-RSH-CAM": {"moments_and_shares": "Hirshfeld's and Voronoi's, in our DFT code", "nearest_atoms_of_the_replaced_atom_Å": {"As": [2.44, 2.44, 2.44, 2.44]}, "by_charge": {"0": {"nearest_atoms_Å": {"As": [2.68, 2.68, 2.68, 2.72]}, "guest_off_its_site_Å": 0.12, "largest_move_of_a_host_atom_Å": 0.28, "the_cell's_moment_μB": 0, "highest_filled_orbital": {"eV": -0.26, "percent_on_the_guest": 2}, "lowest_empty_orbital": {"eV": 2.08, "percent_on_the_guest": 1}}}}}, "structure": {"host": {"relaxed_in": "r²SCAN", "relaxed_by": "our DFT code", "cell": {"a": 11.34}, "sites": [["Ga", "4a", 0, 0, 0], ["Ga", "24g", 0.0002, 0.25, 0.25], ["Al", "4b", 0.5, 0.5, 0.5], ["As", "16e", 0.3751, 0.3751, 0.3751], ["As", "16e", 0.875, 0.875, 0.875]], "starting_structure": "an ordered model of a disordered alloy, made by putting other elements into a structure from the Materials Project or the Crystallography Open Database and relaxing it with the learned potential PET-OMat"}, "defect_in_r²SCAN": {"supercell_vectors_Å": [[0.0, 11.34, 0.0], [-11.34, 0.0, 0.0], [0.0, 0.0, 11.34]], "the_16_nearest_atoms_from_the_guest_by_charge_Å": {"0": [["As", -1.48, -1.48, -1.65], ["As", -1.48, 1.65, 1.48], ["As", 1.65, -1.48, 1.48], ["As", 1.56, 1.56, -1.55], ["Ga", -2.81, -2.81, -0.09], ["Ga", 0.09, -2.81, 2.81], ["Ga", -2.81, 0.09, 2.81], ["Ga", 0.08, -2.81, -2.96], ["Ga", -2.81, 0.08, -2.95], ["Ga", 2.96, -2.81, -0.07], ["Ga", -2.81, 2.96, -0.07], ["Ga", 2.96, 0.08, 2.81], ["Ga", 0.08, 2.96, 2.81], ["Ga", 2.93, 0.09, -2.93], ["Ga", 0.09, 2.93, -2.93], ["Ga", 2.93, 2.93, -0.09]]}}}, "notes": {"on all the methods": ["Charges from +2 to −2 were calculated, in a supercell of 64 atoms whose images lie 11.3 Å apart. There, at one mean-value k-point, away from Γ, VASP relaxed 26 defect structures with PBEsol, and then, with r²SCAN, the best at each charge that the defect held. A relaxation stops, often at its first step in the second functional, once it is predicted to gain under 4 meV more in the first or 8 meV in the second (16 after its first step), and that gain is counted. One that runs out of steps may have up to 50 meV left. The size correction (after Kumagai and Oba) uses a static permittivity of 13.1. Of the structures in PBEsol, 12 began from random distortions, at a charge of 0. Where PBEsol left other forms near the best there, the lowest few were relaxed in r²SCAN too. That stage found no clearly lower state that is counted.", "The 4f electrons of Er are held in the core, so any band edge, level or trapping that they would bring is left out.", "An electron that might trap itself beside it wasn't sought.", "Only the nearest neighbours are listed, so longer bonds may be left out.", "Every value leaves out spin–orbit coupling, which in r²SCAN narrows the host's gap by 0.10 eV (10%).", "The host was relaxed with its symmetry kept. On a coarser k-mesh that both codes took, VASP's gap with the supercell's PAW files differs from our DFT code's in HSE06 by −0.015 eV (−1.0%), and in DD-RSH-CAM by −0.066 eV (−3.8%). The conduction-band bottom is set by our DFT code's gap, so depths below it from VASP's cells would change by as much against VASP's own.", "DD-RSH-CAM's share of exact exchange comes from the electronic permittivity in r²SCAN, and wasn't made self-consistent. Fitted to the screening in the random-phase approximation on r²SCAN's bands, its inverse range is 1.20 Å⁻¹.", "The search can still miss a lower structure. In 91 settled defects of a random sample, twelve further random starting structures at each charge that they held lowered the least energy at some Fermi level by over 0.1 eV in 11, in r²SCAN's first supercell. The median of those falls was 0.4 eV (17% of the gap), and the largest 1.9 eV. Counting unstable charges too, 27 of 424 states fell by over 0.1 eV. This record's values include no such further random structures.", "To scale any error here, 0.1 eV is 6.7% of this crystal's gap in HSE06. The tests and other runs of ours that the methods' notes cite mostly used earlier builds of the programs."], "on r²SCAN": ["Aligned by the mean electrostatic potential, HSE06's valence-band top lies 0.17 eV below r²SCAN's, and its conduction-band bottom 0.25 eV above r²SCAN's, whose gap is 1.06 eV with the supercell's settings. Unless it is said below, a deep level stays put while those edges move, so its depth changes by that edge's shift.", "With r²SCAN, VASP also relaxed the states that are stable or nearly so in a larger supercell, of 128 atoms whose images lie 16.0 Å apart, and corrected them likewise. That changed their energies by +0.01 eV at 0. In that cell they and the perfect crystal were last relaxed with four k-points in place of one, which by itself changed their energies by up to 0.02 eV. The results include those changes, while the structures are the first cell's. Any other charge takes the change of the nearest one that was repeated. Counting from the valence-band top, the first cell alone gave no level in the gap.", "The defect is neutral at every Fermi level, with no level in the gap.", "At a charge of 0, it has 4 As at 2.67 to 2.69 Å, where Al had 4 As at 2.45 Å.", "These energies put the crystal 2 meV per atom above its competing phases of other formulas, which is within the functional's error, so it is taken as level with them, which narrows the chemical potentials' range or fixes them.", "The chemical potentials rest on energies at 0 K in r²SCAN, by our DFT code, of the elements, the host and any competing phases, each relaxed within its symmetry and searched for lower magnetic states in small cells. Those phases were picked from lists of known and predicted crystals by earlier calculations and learned potentials' estimates, so one may have been missed. Unmeasured cells that seem to be only the host with a little of the guest weren't counted.", "The formation energy depends only on the difference between the two chemical potentials, and other pairs may give the same.", "In our DFT code's runs too the 4f electrons of Er were held in the core, which can put a potential that is counted from the metal some tenths of an eV off."], "on HSE06": ["Our DFT code then relaxed the perfect cell and one of the defect's structures in HSE06, on the same lattice. The perfect cell's atoms hardly moved. The valence-band top and the gap of 1.48 eV are HSE06's by our DFT code for the crystal's own cell, whose atoms were relaxed likewise, but on a k-mesh and with its symmetry kept. That hardly changed the gap.", "At each structure's end our DFT code searched for a lower electronic state, with the net spin free. The atoms were held in that search, so it can miss a state that is lower only once they have moved. For the states that count it found none more than 0.03 eV lower.", "With r²SCAN, VASP also relaxed the states that are stable or nearly so in a larger supercell, of 128 atoms whose images lie 16.0 Å apart, and corrected them likewise. That changed their energies by +0.01 eV at 0. In that cell they and the perfect crystal were last relaxed with four k-points in place of one, which by itself changed their energies by up to 0.02 eV. HSE06 wasn't run in that cell, and its energies at those charges are given the same changes. Any other charge takes the change of the nearest one that was repeated.", "The defect is neutral at every Fermi level, with no level found in the gap. No positive state was found to be stable in the gap. No negative state was found to be stable in the gap.", "Counting from the valence-band top, the study from r²SCAN's energies, in the same gap, has no level in the gap.", "At a charge of 0, it has 4 As at 2.69 to 2.73 Å, where Al had 4 As at 2.45 Å.", "The defect's own relaxation in HSE06 gained 0.01 eV at 0."], "on DD-RSH-CAM": ["Our DFT code then relaxed the perfect cell and one of the defect's structures in DD-RSH-CAM, on the same lattice. The perfect cell's atoms moved by up to 0.01 Å, which gained 0.00 eV, and the defect's structures were given the same moves beforehand. The valence-band top and the gap of 1.71 eV are DD-RSH-CAM's by our DFT code for the crystal's own cell, whose atoms were relaxed likewise, but on a k-mesh and with its symmetry kept. That hardly changed the gap. DD-RSH-CAM's share of exact exchange falls from 100% at short range to 9% at long range, which is the inverse of the crystal's electronic permittivity, and is half way between at 0.4 Å.", "At each structure's end our DFT code searched for a lower electronic state, with the net spin free. The atoms were held in that search, so it can miss a state that is lower only once they have moved. For the states that count it found none more than 0.03 eV lower.", "With r²SCAN, VASP also relaxed the states that are stable or nearly so in a larger supercell, of 128 atoms whose images lie 16.0 Å apart, and corrected them likewise. That changed their energies by +0.01 eV at 0. In that cell they and the perfect crystal were last relaxed with four k-points in place of one, which by itself changed their energies by up to 0.02 eV. DD-RSH-CAM wasn't run in that cell, and its energies at those charges are given the same changes. Any other charge takes the change of the nearest one that was repeated.", "The defect is neutral at every Fermi level, with no level found in the gap. No positive state was found to be stable in the gap. No negative state was found to be stable in the gap.", "Counting from the valence-band top, the study from r²SCAN's energies, in HSE06's gap of 1.5 eV, has no level in the gap.", "At a charge of 0, it has 4 As at 2.68 to 2.72 Å, where Al had 4 As at 2.44 Å.", "The defect's own relaxation in DD-RSH-CAM gained 0.02 eV at 0."]}, "run_times": ["HSE06 single point, with a search for lower states, in our DFT code (64 atoms): 465 s on 8 vCPUs (AMD EPYC).", "HSE06 relaxation, with a search for lower states, in our DFT code, 2 runs (64 atoms): 202 to 1,028 s each on 8 vCPUs (AMD EPYC, Intel Xeon).", "HSE06 band edges of the host in our DFT code, 2 runs (16 atoms): 27 to 123 s each on 16 vCPUs (AMD EPYC, Intel Xeon).", "HSE06 relaxation of the host's own cell in our DFT code (16 atoms): 37 s on 16 vCPUs (Intel Xeon).", "DD-RSH-CAM single point, with a search for lower states, in our DFT code (64 atoms): 553 s on 8 vCPUs (AMD EPYC).", "DD-RSH-CAM relaxation, with a search for lower states, in our DFT code, 2 runs (64 atoms): 361 to 1,018 s each on 8 vCPUs (AMD EPYC, Intel Xeon).", "DD-RSH-CAM band edges of the host in our DFT code, 2 runs (16 atoms): 35 to 44 s each on 16 vCPUs (AMD EPYC).", "DD-RSH-CAM relaxation of the host's own cell in our DFT code (16 atoms): 61 s on 8 vCPUs (AMD EPYC).", "HSE06 single point of a reference in our DFT code, 2 runs (1 to 2 atoms): 11 to 21 s each on 8 vCPUs (AMD EPYC).", "r²SCAN single point, with a search for lower states, in our DFT code, 2 runs (64 atoms): 124 to 197 s each on 8 vCPUs (Intel Xeon).", "r²SCAN single point of a reference in our DFT code, 2 runs (1 to 2 atoms): 3 to 5 s each on 8 vCPUs (AMD EPYC)."]}